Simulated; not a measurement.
{"material": "Sc₅Si₃ on InAlP₂(110)", "family": "metallic compounds on III–V and II–VI semiconductors", "design": {"semiconductor": "InAlP2", "face": "(110)", "contact": "Sc5Si3"}, "name": "Sc₅Si₃ on InAlP₂(110)", "semiconductor": "InAlP2", "semiconductor_face": "(110)", "contact": "Sc5Si3", "contact_structure": "Mn₅Si₃ type", "contact_space_group": "P6_3/mcm", "spin": "none, so any magnetic order is left out", "terminating_element": null, "segregated_element": null, "method": "Periodic cells of alternating semiconductor and contact, each with two interfaces and its own orientation of the contact, which takes the strain. The learned potential PET-MAD chose each cell's endings and arrangement. Our DFT code then relaxed all but the semiconductor's middle in r²SCAN (PAW, 480 eV). A barrier joins r²SCAN's Fermi level to the bulk's HSE06 band edges through the electrostatic potential in that middle, with spin–orbit coupling in the valence edge. It and the interface energy are means of the cell's two interfaces. The interface energy is against the bulk semiconductor and the strained contact, whose strain energy is the learned potential's, at the chemical potentials given, which are in the middle of any range that is left free, and against the pure element for any added atoms. That with no reservoir has each cell at the potentials that favour it least, of those that the two crystals allow with the difference between the two mixed elements held as given. A relaxation has settled once its forces are under 0.12 eV/Å and the next step promises under 0.03 eV, or once they are under 0.35 eV/Å and two steps have gained under 0.03 eV.", "check_against_measurements": {"summary": "This method failed its comparison with measurements on such contacts. Against 47 published barriers of cleanly laid contacts on III–V crystals, nearly all pure metals and two on an antimony-covered face, it was 0.30 eV off (root mean square), and 0.19 eV too low on average. The difference between two contacts on one crystal was 0.22 eV off, which is worse than the 0.17 eV of predicting none, though the difference between two semiconductors under one metal did beat that. These compounds, the ordered alloys and interface energies are unchecked. So these values are this method's, and aren't known to be a real contact's.", "properties": {}}, "notes": ["every interface is clean and at 0 K; the search lets the outer 3 to 4 Å of each crystal mix, which for a reactive metal can take up most or all of the contact, as that may be only 11 Å thick", "the search is short and can miss the lowest arrangement, and the barriers have no image lowering or band bending", "the k-mesh is shifted to leave out the zone's centre, so states at a band's very edge aren't sampled; a negative barrier means that the Fermi level lies in the band, and its size is rough", "VASP supplied the band edges' small steps from the k-mesh to the true extrema, and the spin–orbit shift", "the two mixed elements' chemical potentials differ as the energies of formation of InP and AlP do, or as nearly as the contact allows", "InAlP₂ is an ordered crystal, which stands for the alloy with equal parts"], "caution": "Some of these results are doubtful; see the notes after them.", "electron_barrier_eV": 0.72, "hole_barrier_eV": 1.52, "hse06_band_gap_eV": 2.23, "interface_energy_J_per_m2": -0.42, "interface_energy_with_no_reservoir_J_per_m2": 0.73, "values_are": "means over the cells", "cells_without_a_result": 0, "barrier_standard_error_eV": 0.38, "barrier_standard_error_is": "from the difference between a cell's two interfaces", "chemical_potentials_against_the_elements_eV": {"In": -0.36, "Al": -1.1, "P": -0.36, "Sc": -0.67, "Si": -1.11}, "cells": [{"contact_face": "(10-10)", "contact_strains_percent": [1.7, -2.4], "area_angstrom2": 45.7, "formula": "Al12In13P29Sc21Si8", "electron_barrier_eV": 0.72, "hole_barrier_eV": 1.52, "interface_energy_J_per_m2": -0.42, "rough_electron_barriers_at_the_semiconductors_upper_and_lower_faces_from_the_field_in_its_middle_eV": [1.09, 0.34], "k_mesh": [6, 4, 1], "largest_force_eV_per_angstrom": 0.055, "relaxation_settled": true, "thickest_mixed_layer_angstrom": 2.2, "contact_atoms": 29, "contact_atoms_over_3.6_angstrom_from_the_semiconductors": 16, "structure_from_the_learned_potential": {"lattice_angstrom": [[0.0, 5.692, 0.0], [-8.024, 0.0, 0.0], [-1.055, -2.021, 39.313]], "species": ["Sc", "Si", "Sc", "Si", "Sc", "Sc", "P", "Sc", "Sc", "In", "P", "P", "Sc", "P", "P", "Al", "Al", "In", "In", "P", "P", "Al", "P", "Al", "P", "In", "In", "P", "P", "Al", "P", "Al", "P", "In", "In", "P", "P", "Al", "P", "Al", "P", "In", "In", "P", "P", "Al", "P", "Al", "P", "P", "P", "In", "In", "Al", "Al", "P", "P", "In", "P", "P", "In", "P", "Sc", "Sc", "P", "Sc", "Sc", "Si", "Si", "Sc", "Sc", "Sc", "Sc", "Sc", "Sc", "Si", "Si", "Si", "Si", "Sc", "Sc", "Sc", "Sc"], "cartesian_positions_angstrom": [[-0.918, 4.141, -15.806], [-3.791, 4.2, -15.646], [-4.918, 1.285, -15.651], [-2.063, 1.197, -15.656], [-7.824, 1.315, -14.218], [-5.995, 4.154, -13.914], [-0.57, 3.629, -13.383], [-2.895, 2.759, -13.421], [-2.392, 5.604, -12.946], [-5.29, 1.293, -12.67], [-7.764, 5.345, -12.202], [-4.33, 4.252, -11.836], [-7.853, 2.812, -11.116], [-2.033, 1.421, -10.324], [-6.021, 1.32, -9.991], [-4.025, 5.67, -10.015], [-0.068, 5.757, -9.861], [-2.084, 2.744, -8.099], [-5.938, 2.882, -7.991], [-0.04, 4.294, -8.026], [-3.959, 4.43, -7.996], [-4.012, 0.0, -6.018], [-6.018, 1.294, -6.018], [-8.024, 0.0, -6.018], [-2.006, 1.294, -6.018], [-6.018, 2.846, -4.012], [-2.006, 2.846, -4.012], [-4.012, 4.398, -4.012], [-8.024, 4.398, -4.012], [-4.012, 0.0, -2.006], [-6.018, 1.294, -2.006], [-8.024, 0.0, -2.006], [-2.006, 1.294, -2.006], [-6.018, 2.846, 0.0], [-2.006, 2.846, 0.0], [-4.012, 4.398, 0.0], [-8.024, 4.398, 0.0], [-4.012, 0.0, 2.006], [-6.018, 1.294, 2.006], [-8.024, 0.0, 2.006], [-2.006, 1.294, 2.006], [-6.018, 2.846, 4.012], [-2.006, 2.846, 4.012], [-4.012, 4.398, 4.012], [-8.024, 4.398, 4.012], [-4.012, 0.0, 6.018], [-6.018, 1.294, 6.018], [-8.024, 0.0, 6.018], [-2.006, 1.294, 6.018], [-4.004, 4.403, 8.016], [-0.016, 4.394, 8.034], [-6.019, 2.857, 8.012], [-2.014, 2.83, 8.045], [-3.989, 5.675, 10.037], [-0.049, 5.7, 10.034], [-6.038, 1.237, 9.985], [-2.012, 1.332, 10.096], [-6.023, 2.937, 11.8], [-4.025, 4.398, 12.007], [-7.972, 4.59, 12.134], [-1.984, 2.775, 12.224], [-5.749, 1.938, 14.235], [-0.167, 0.657, 14.349], [-5.016, 4.952, 14.489], [-2.457, 5.146, 14.502], [-0.143, 3.528, 14.508], [-3.06, 2.059, 15.109], [-7.075, 4.963, 16.686], [-0.891, 2.078, 16.787], [-5.983, 2.106, 16.789], [-1.999, 4.934, 16.916], [-4.954, 4.951, 18.407], [-3.01, 2.096, 18.483], [-7.972, 0.679, 19.047], [-7.965, 3.53, 19.036], [-2.424, 4.959, 19.513], [-5.557, 2.086, 19.469], [-6.418, 4.958, 20.948], [-1.526, 2.104, 20.901], [-3.997, 0.679, 21.404], [-4.01, 3.524, 21.313], [-0.948, 4.941, 21.928], [-7.02, 2.112, 22.005]]}, "structure_relaxed_in_r2scan": {"lattice_angstrom": [[0.0, 5.692, 0.0], [-8.024, 0.0, 0.0], [-1.088, -2.026, 39.318]], "species": ["Sc", "Si", "Sc", "Si", "Sc", "Sc", "P", "Sc", "Sc", "In", "P", "P", "Sc", "P", "P", "Al", "Al", "In", "In", "P", "P", "Al", "P", "Al", "P", "In", "In", "P", "P", "Al", "P", "Al", "P", "In", "In", "P", "P", "Al", "P", "Al", "P", "In", "In", "P", "P", "Al", "P", "Al", "P", "P", "P", "In", "In", "Al", "Al", "P", "P", "In", "P", "P", "In", "P", "Sc", "Sc", "P", "Sc", "Sc", "Si", "Si", "Sc", "Sc", "Sc", "Sc", "Sc", "Sc", "Si", "Si", "Si", "Si", "Sc", "Sc", "Sc", "Sc"], "cartesian_positions_angstrom": [[-0.908, 4.197, -15.878], [-3.784, 4.409, -15.73], [-4.993, 1.295, -15.748], [-2.157, 1.09, -15.742], [-7.878, 1.398, -14.237], [-6.094, 4.23, -13.902], [-0.691, 3.642, -13.442], [-2.988, 2.786, -13.75], [-2.515, 5.596, -13.063], [-5.301, 1.504, -12.583], [-7.873, 5.371, -12.205], [-4.353, 4.13, -11.915], [-8.004, 2.703, -11.206], [-2.021, 1.349, -10.195], [-6.042, 1.318, -10.01], [-4.052, 5.624, -10.122], [-0.05, 5.72, -9.846], [-2.084, 2.772, -8.078], [-5.918, 2.881, -8.013], [-0.018, 4.29, -7.996], [-3.966, 4.456, -8.031], [-4.012, 0.0, -6.018], [-6.018, 1.294, -6.018], [-8.024, 0.0, -6.018], [-2.006, 1.294, -6.018], [-6.018, 2.846, -4.012], [-2.006, 2.846, -4.012], [-4.012, 4.398, -4.012], [-8.024, 4.398, -4.012], [-4.012, 0.0, -2.006], [-6.018, 1.294, -2.006], [-8.024, 0.0, -2.006], [-2.006, 1.294, -2.006], [-6.018, 2.846, 0.0], [-2.006, 2.846, 0.0], [-4.012, 4.398, 0.0], [-8.024, 4.398, 0.0], [-4.012, 0.0, 2.006], [-6.018, 1.294, 2.006], [-8.024, 0.0, 2.006], [-2.006, 1.294, 2.006], [-6.018, 2.846, 4.012], [-2.006, 2.846, 4.012], [-4.012, 4.398, 4.012], [-8.024, 4.398, 4.012], [-4.012, 0.0, 6.018], [-6.018, 1.294, 6.018], [-8.024, 0.0, 6.018], [-2.006, 1.294, 6.018], [-3.987, 4.401, 8.014], [0.002, 4.391, 8.027], [-5.999, 2.86, 8.017], [-1.996, 2.831, 8.052], [-3.967, 5.667, 10.049], [-0.015, 5.697, 10.033], [-6.009, 1.235, 9.971], [-1.985, 1.325, 10.088], [-5.957, 2.935, 11.788], [-3.969, 4.405, 12.029], [-7.902, 4.573, 12.125], [-1.917, 2.789, 12.21], [-5.803, 1.95, 14.197], [-0.199, 0.673, 14.302], [-5.032, 4.954, 14.609], [-2.444, 5.186, 14.408], [-0.176, 3.556, 14.552], [-3.106, 2.055, 15.064], [-7.169, 4.998, 16.636], [-0.939, 2.09, 16.722], [-6.031, 2.127, 16.731], [-2.121, 4.967, 16.833], [-5.031, 5.001, 18.359], [-3.076, 2.117, 18.414], [-8.063, 0.7, 18.953], [-8.026, 3.556, 18.979], [-2.475, 5.008, 19.451], [-5.647, 2.059, 19.424], [-6.487, 5.034, 20.868], [-1.603, 2.108, 20.825], [-4.043, 0.703, 21.415], [-4.089, 3.55, 21.17], [-1.027, 4.966, 21.867], [-7.09, 2.124, 21.944]]}}], "notes_on_the_results": {"notes": ["in cell 1 the two interfaces together are rich in the semiconductor's anions, as the search could choose among a face's endings and add atoms; a real contact with fewer to draw on could have another barrier", "in its cell the two crystals have mixed, so the interface isn't abrupt: the barrier there is that of the mixed layer found, and not of the contact's own crystal and face, and the interface energy includes the heat of that reaction, as far as this thin cell and short search let it go", "the search could add or remove atoms at the chemical potentials given, as if from a reservoir, and the interface energy includes what that gained; had the two crystals been their only source, with pure elements left over or the alloy's proportions shifted, the same cells would give 0.73 J/m², or less if those elements reacted in turn"]}, "run_times": ["structure search with the learned potential PET-MAD (83 atoms): 537 s on 16 vCPUs (AMD EPYC).", "r²SCAN relaxation in our DFT code (83 atoms): 75 s on 16 vCPUs (AMD EPYC).", "r²SCAN single point in our DFT code (83 atoms): 221 s on 16 vCPUs (AMD EPYC)."]}